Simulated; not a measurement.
{"formula": "Ba2Au6ZnGa", "space_group": "R-3m", "property": "orbital make-up of the electronic states", "method": {"name": "r²SCAN, with Löwdin's projections of the states", "program": "our DFT code", "known_error": "In our tests on 61 crystals, our DFT code and VASP agreed within 0.05 eV on a centre and 1 point on a share nine times in ten, but another choice of orbitals often changes a share by 10 to 60% of itself, and typically moves a centre by 0.1 eV, or by 0.3 for an early metal's d and 0.7 for a metal's p."}, "notes": ["Our DFT code projects the states on free atoms' orbitals, made orthogonal by Löwdin's method, and our own script averages over energy, so counts and shares are approximate.", "A shell's centre is the mean energy of the middle 80% of its filled states, over all its element's atoms, and its marks are the means around their 10% and 90% points. Its count includes its share of the bonds, so a formally empty shell has one too.", "In our tests against measurement (in arXiv:1505.05245 and arXiv:2007.11150), r²SCAN put the d states of Zn and Cd 1.6 to 3.2 eV too high.", "Energies are from the Fermi level, and states are counted down to −12 eV, or −17 for Ba 5p, Zn 3d, Ga 4s and Ga 4p. A shell may have gaps between its marks, so its centre is a mean and needn't be a level. Weight in a distant band can pull a mark far out, and the centre too.", "Densities of states are of both spins, and are converged to about 5%, except beside narrow peaks and in dips. Those at the Fermi level are averaged over about 0.1 eV, so beside a steep edge they take in its tail.", "The empty d shell of Ba is projected on for the shares, and not for the counts.", "The d shell of Ba is wide enough to take in part of the neighbours' states, so its weight at the Fermi level can be too high.", "These states are calculated without spin–orbit coupling, which would split Au 5d and Ba 5p."], "caution": "Some of these results are doubtful; see the notes after them.", "values": {"filled_shells": {"Ba 5p": {"electrons_per_atom": 6.0, "centre_eV": -14.21, "lower_mark_eV": -14.3, "upper_mark_eV": -14.1}, "Au 5d": {"electrons_per_atom": 9.8, "centre_eV": -4.61, "lower_mark_eV": -5.9, "upper_mark_eV": -3.5}, "Zn 3d": {"electrons_per_atom": 10.0, "centre_eV": -7.59, "lower_mark_eV": -8.0, "upper_mark_eV": -6.4}, "Ga 4s": {"electrons_per_atom": 1.4, "centre_eV": -7.33, "lower_mark_eV": -9.4, "upper_mark_eV": -1.8}, "Ga 4p": {"electrons_per_atom": 2.9, "centre_eV": -3.48, "lower_mark_eV": -6.8, "upper_mark_eV": -0.8}}, "states_at_the_fermi_level_per_eV_per_atom": 0.38, "mean_states_per_eV_per_atom_in_ranges_from_the_fermi_level": {"−1.5 to 0 eV": 0.28, "−0.3 to 0 eV": 0.41, "0 to 0.3 eV": 0.38, "0 to 1.5 eV": 0.45}, "shares_at_the_fermi_level_percent": {"Ba 5d": 30, "Au 5d": 10, "Ga 4p": 9, "Ga 4s": 4, "the rest": 47}, "states_at_the_fermi_level_per_eV_per_atom_of_its_element": {"Ba 5d": 0.56, "Au 5d": 0.064, "Zn 3d": 0.012, "Ga 4s": 0.13, "Ga 4p": 0.34}}, "structure": {"cell": {"a": 6.894, "c": 17.757}, "sites": [["Ba", "6c", 0, 0, 0.2826], ["Au", "18h", 0.1391, 0.8609, 0.1105], ["Zn", "3a", 0, 0, 0], ["Ga", "3b", 0, 0, 0.5]], "relaxed_in": "r²SCAN", "starting_structure": "a calculated one from the Alexandria database"}, "ground_state": {"method": "r²SCAN", "program": "our DFT code", "energy_above_hull_meV_per_atom": 51, "magnetic_order": "none"}, "repeats": [{"of": "the analysis of the shells", "report": ["Our own script projected VASP's r²SCAN states of our DFT code's structure on free atoms' orbitals, made orthogonal by Löwdin's method, so counts and shares are approximate.", "Filled states per atom, of the shells that this analysis covers, with their centre, and in brackets their mean energies around the 10% and the 90% mark: Ba 5p, 6.0 electrons at −14.22 eV (−14.33 to −14.11); Au 5d, 9.8 electrons at −4.63 eV (−5.94 to −3.51); Zn 3d, 10.0 electrons at −7.61 eV (−8.02 to −6.47); Ga 4s, 1.4 electrons at −7.28 eV (−9.34 to −1.70); Ga 4p, 2.9 electrons at −3.47 eV (−6.75 to −0.79).", "Energies are from the Fermi level, and states are counted down to −12 eV, or −17 for Ba 5p, Zn 3d, Ga 4s and Ga 4p. A shell may have gaps between its marks, and a little weight in a distant band can pull either one far out."]}, {"of": "the analysis of the Fermi level", "report": ["Our own script projected VASP's r²SCAN states of our DFT code's structure on free atoms' orbitals, made orthogonal by Löwdin's method, so counts and shares are approximate.", "States at the Fermi level, per eV and per atom of each element: Ba 5d 0.592, Au 5d 0.065, Zn 3d 0.011, Ga 4s 0.145 and Ga 4p 0.360. So the states there are 30% Ba 5d, 10% Au 5d, 4% Ga 4s, 9% Ga 4p and 47% in other orbitals. The d shell of Ba is wide enough to take in part of its neighbours' states, so its share can be too high.", "All the states, of both spins, per eV and atom: 0.397 at the Fermi level. Below it they average 0.408 over 0.3 eV and 0.274 over 1.5 eV, and above it 0.381 and 0.450.", "Within 1.5 eV of the Fermi level, and averaged over about 0.1 eV, that density is highest (0.65) at +1.15 eV. It is lowest (0.17) at −1.00 eV."]}], "notes_on_the_results": {"notes": ["Within 1.5 eV of the Fermi level the density of states, per eV and atom and averaged over about 0.1 eV, is highest (0.66) at +1.15 eV. Within 1.5 eV of the Fermi level it is lowest (0.17) at −1.00 eV.", "The rest of the states lies in shells that aren't named, such as most elements' outer s, or in no orbital, as between the atoms. At the Fermi level it is so large that the named shells are a poor description. Most metals' empty p shells aren't projected on, so their neighbours' counts and shares take in part of that weight."]}, "run_times": {"this_property": ["Our DFT code, r²SCAN single point with density of states, 2 runs (10 atoms, 7×7×7 k-mesh, 12×12×12 k-mesh for the density of states): 28 to 29 s each on 16 vCPUs (AMD EPYC).", "Of these, the runs added for the analysis of the shells (methods run: r²SCAN) used 7.7 vCPU-minutes.", "Of these, the runs added for the analysis of the Fermi level (methods run: r²SCAN) used 7.5 vCPU-minutes.", "A calculation may also rest on runs that weren't added for it."]}}